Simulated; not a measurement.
{"formula": "Cs2Am(AsO4)2", "space_group": "I4_1/amd", "property": "effective masses", "method": {"name": "r²SCAN without spin–orbit coupling or phonons, as the bare bands' conductivity masses, averaged over each edge's carriers at 300 K", "program": "The DFT code and BoltzTraP2 26.3.1"}, "notes": ["A carrier's mass is the harmonic mean over directions.", "The distance to the next band is the least at one k-point, among the states within 0.1 eV of the edge.", "A density-of-states mass is that of one band with both spins which would hold as many carriers.", "The moments are held in their order, which a real crystal may have lost at 300 K. Another order, even of nearly the same energy, can halve or double a heavy mass.", "Values are capped at 50 mₑ. A heavier mass is only rough, and the interpolation's noise can make it far too light.", "In reality an actinide's 5f bands are much changed by spin–orbit coupling and by correlation, which are left out, so the figures for any edge that is made of them are only a rough guide.", "Coordinates of k are in the reciprocal axes of the conventional cell.", "The remaining notes are on the crystal's structure and ground state.", "Nearly all the compounds of Am from which the hull is built are copies of like elements' compounds, so a missing competing phase is likelier than usual.", "A partly filled 5f shell has several states in r²SCAN, and a calculation can end in one that is up to 0.1 eV per atom above the lowest, with another gap and another ranking of the magnetic orders. In our tests against measurement, r²SCAN bound trivalent americium too weakly, by about 0.8 eV for each Am atom, and tetravalent by 0.4. So it can make americium divalent where it really isn't.", "r²SCAN puts the filled 5f levels of americium too high and the empty ones too low, so the real gap may be much wider than r²SCAN's, as it was by 1.5 to 2 eV in our tests of three dioxides.", "r²SCAN can choose the wrong magnetic order, or give one to a crystal that really has none."], "caution": "Some of these results are doubtful; see the notes after them.", "values": {"electron_mass_mₑ": 9.8, "electron_masses_by_direction_mₑ": {"in the ab plane": 6.9, "along c": "over 50"}, "electron_density_of_states_mass_mₑ": 13, "effective_density_of_conduction_states_at_300_K_per_cm3": 1.2e+21, "conduction_bottom_at": "near k = (0.41, 0.41, 0)", "distance_to_the_next_conduction_band_of_its_spin_eV": 0.0, "distance_to_the_conduction_bottom_of_the_other_spin_eV": 2.11, "hole_mass_mₑ": 8.2, "hole_masses_by_direction_mₑ": {"in the ab plane": 6.6, "along c": 16}, "hole_density_of_states_mass_mₑ": 7.0, "effective_density_of_valence_states_at_300_K_per_cm3": 4.6e+20, "valence_top_at": "zone-boundary point k = (0, 0, 1)", "distance_to_the_next_valence_band_of_its_spin_eV": 0.0, "distance_to_the_valence_top_of_the_other_spin_eV": 0.32}, "structure": {"origin_choice": 2, "cell": {"a": 7.275, "c": 18.098}, "sites": [["Cs", "8c", 0, 0, 0], ["Am", "4b", 0, 0.25, 0.375], ["As", "8e", 0, 0.25, 0.198], ["O", "16h", 0, 0.0649, 0.6083], ["O", "16h", 0, 0.0734, 0.2585]], "relaxed_in": "r²SCAN", "starting_structure": "a guess, made by putting other elements into another crystal's structure, with its cell estimated from like compounds, by learned potentials and a fit to DFT's volumes"}, "ground_state": {"method": "r²SCAN", "program": "dft", "energy_above_hull_meV_per_atom": 36, "magnetic_order": "ferromagnetic"}, "notes_on_the_results": {"notes": ["Electrons, whose edge lies at a point near k = (0.41, 0.41, 0): 6.93 mₑ in the ab plane and 59 along c, with a harmonic mean of 9.82. Their density-of-states mass, that of one band with both spins which would hold as many carriers as all their valleys do, is 13.4 mₑ. At the edge's own wavevector, the next band of its spin lies 0.04 eV higher. Among the states within 0.1 eV of the edge, that vertical distance falls to zero. The other spin's edge lies about 2.11 eV higher.", "Two bands of one spin meet at the valence top, to within 5 meV.", "HSE06 puts the conduction bottom at zone-boundary point k = (0.5, 0, 0.5), so the electrons' masses may differ from these.", "HSE06 puts the valence top at zone-boundary point k = (0.5, 0, 0.5), so the holes' masses may differ from these.", "The gap of these bands, 0.60 eV, is well under HSE06's, 2.01, so their edges may be other states than the real ones, or have other shapes.", "The remaining notes are on the crystal's structure and ground state.", "The ground state's moments on americium are the spins alone, without the orbital moments that spin–orbit coupling brings. The real moments on americium, and their order, may be quite different, or they may vanish."], "on_the_method": {"known_error": "We have no test on magnets or on bands as narrow as its electrons' and holes', whose masses depend strongly on the functional, and whose real carriers often hop as small polarons."}}, "run_times": {"this_property": ["r²SCAN single point with band energies, 6 runs (26 atoms, 100 k-points, spin-polarised): from 69 s (bands at 20 k-points) to 8.3 min (bands at 320 k-points) on 16 vCPUs (Intel Xeon), summing to 24 min.", "BoltzTraP2, band interpolation and Boltzmann transport (26 atoms, 16 bands, 374 irreducible k-points): 5 s on 4 vCPUs (AMD EPYC).", "Together these used 6.5 vCPU-hours."]}}